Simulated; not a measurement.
{"formula": "CsYSnTe3", "space_group": "P2_1/m", "property": "refractive index and optical absorption", "method": {"name": "r²SCAN+rVV10 by independent particles, moved to HSE06's gap, without excitons, local fields, phonons or spin–orbit coupling", "program": "dft", "known_error": "In our tests on 54 crystals with direct gaps over 1.2 eV, it missed the refractive index measured below the gap by 3% on average, while Abbe numbers were about a quarter too high, and absorption near the edge was often only half the measured."}, "notes": ["If p, d or f levels of Te form a band edge, spin–orbit coupling mixes them, which can brighten a weak or forbidden transition, though not one that parity forbids, and can shrink the spread between polarisations.", "The onsets share the error of HSE06's gap. In our tests on 150 semiconductors to which it gave 1 to 4 eV, HSE06 missed the measured gap by 0.3 eV on average, and was up to about 1 eV too narrow in ionic ones.", "The remaining notes are on the crystal's structure and ground state.", "Without spin–orbit coupling, a narrow gap in r²SCAN+rVV10 of a compound of Sb, Te, Hg or Tl can be too wide as well as too narrow.", "With spin–orbit coupling a gap in r²SCAN+rVV10 is usually too narrow, so it needn't be nearer the real one than the gap without."], "caution": "Some of these results are doubtful; see the notes after them.", "structure": {"cell": {"a": 9.72, "b": 4.41, "c": 12.057, "beta": 111.34}, "sites": [["Cs", "2e", 0.2224, 0.25, 0.2711], ["Y", "2e", 0.6296, 0.25, 0.1557], ["Sn", "2e", 0.1276, 0.25, 0.5539], ["Te", "2e", 0.1278, 0.25, 0.7891], ["Te", "2e", 0.6039, 0.25, 0.8965], ["Te", "2e", 0.6579, 0.25, 0.4233]], "relaxed_in": "r²SCAN+rVV10", "starting_structure": "a calculated one from the Alexandria database"}, "values": {"refractive_index_at_long_wavelengths": 2.82, "electronic_permittivity": 7.98, "refractive_index_at_589_nm": 3.13, "refractive_index_at_589_nm_by_polarisation": {"along b": 3.39, "at 21° from c": 2.88, "at 43° from a": 3.11}, "birefringence_at_long_wavelengths": 0.533, "birefringence_at_589_nm": 0.512, "abbe_number": null, "onset_of_direct_absorption_at_1_per_μm_eV": 1.48, "onset_above_band_gap_eV": 0.11, "onset_of_direct_absorption_at_10_per_μm_eV": 1.85, "direct_absorption_at_589_nm_per_μm": 19, "efficiency_of_an_ideal_solar_cell_0.5_μm_thick_by_direct_absorption_percent": 29.6}, "ground_state": {"method": "r²SCAN+rVV10", "program": "dft", "energy_above_hull_meV_per_atom": 6, "magnetic_order": "none"}, "notes_on_the_results": {"notes": ["Every transition is moved up by 0.24 eV, which makes the least direct gap 1.38 eV, as in HSE06. That is also its band gap, to within 0.02 eV.", "The transition across r²SCAN+rVV10's least direct gap, at Γ, is weak: its Kane energy 2|p|²/m is 0.42 eV, as a mean over polarisations. The first transition at that point whose mean Kane energy is 1 eV or more lies 0.64 eV higher.", "Some polarisation reaches 1 per μm at 1.39 eV, and at 2.32 eV all of them do, a spread of 0.93 eV. The first polarisation lies perpendicular to the bc plane and the last along c, 89° apart.", "Up to 8 eV, the mean ε₂, smoothed by 0.1 eV, has peaks of 6.0 at 2.0 eV, 11 at 3.3 eV and 8.8 at 5.2 eV.", "Light of 589 nm lies above the direct gap, so the index there is the real part of a complex one, which we haven't tested and which can change fast with the wavelength. The mean index doesn't rise from 656 nm to 486, where it is 3.60 and 3.28, so it has no Abbe number.", "The mean indices, the absorption, its onsets and the efficiency are from n and k averaged over the three principal polarisations, whose permittivities are the eigenvalues of the complex tensor. The electronic permittivity is the mean of those eigenvalues in the static limit, and so needn't be the mean index squared. At 589 nm the three polarisations have indices of 2.89, 3.11 and 3.39, and coefficients 4πk/λ of 0.57, 4.8 and 52 per μm. The onsets that are given for single polarisations are for linear ones, which needn't be these. Where the polarisations differ much, a real film or powder can be far from their mean, depending on its grains' size and orientation.", "Sunlight (AM1.5G) offers 34.1 mA/cm² above the band gap of 1.37 eV, of which a film 500 nm thick on a mirror, with no reflection at its front, absorbs 30.2. With only the radiative loss of a perfect absorber with that gap, a film's efficiency would be 29.6%.", "Spin–orbit coupling, which is left out, narrows the least direct gap by 0.14 eV, and may move the onsets by as much."]}, "run_times": {"this_property": ["HSE06 single point with band energies (12 atoms, 36 k-points, bands at 3 k-points): 29 s on 32 vCPUs (Intel Xeon).", "r²SCAN+rVV10 single point with independent-particle optics (12 atoms, 40 k-points, 20-point k-mesh for the optics, 173 bands, k·p interpolation between the k-points): 1.9 min on 4 vCPUs (Intel Xeon).", "r²SCAN+rVV10 single point with independent-particle optics (12 atoms, 40 k-points, 1 k-point for the optics, 32 empty bands): 62 s on 4 vCPUs (Intel Xeon).", "Together these used 27 vCPU-minutes."]}}